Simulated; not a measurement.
{"step": "RhCl(PF3)2* → RhCl(PF3)* + PF3*", "face": "RhAl(110)", "about": "Part of a network of reactions for the thermal atomic layer deposition of RhAl on itself. The slab was cut from the crystal at rev-vdW-DF2's lattice (a = 2.990 Å), and is 6.4 Å thick, with its lowest 50% of atoms held and Al and Rh outermost. In rev-vdW-DF2 it had the lowest surface energy of 8 endings of 5 low-index faces that aren't polar, each in its smallest cell, at chemical potentials midway between those of the film's equilibria with its two neighbouring solids. In rev-vdW-DF2's tests of this slab with Cl, CO and an adatom, a finer k-mesh than the energies' moved an energy of adsorption by up to 0.04 eV (2.3%), a wider cell (where the site was the same) by 0.009 eV (0.5%), and more held layers by 0.06 eV (3.7%), where the percentages are of those energies' mean size.", "method": "Plane-wave PAW DFT in our DFT code. rev-vdW-DF2 made the structures and vibrations, from starts that learned potentials proposed, and r²SCAN+rVV10, optB88-vdW and RPBE are single points on those structures. optB88-vdW is close kin to rev-vdW-DF2, so their agreement shows little, and RPBE has no dispersion, so it binds large fragments too weakly. A star marks what is adsorbed. Each fragment is alone in its cell on a clean face, where a film that grows is crowded and rough. Energies are electronic, with no zero-point energy unless they say so. The slab is Al56Rh56, with its lowest 56 atoms held, in a cell of 1.77 nm² by 25 Å, with a dipole correction. Its k-mesh is 2×2 shifted for structures and 2×2 shifted for energies, which are extrapolated from a Gaussian smearing of 0.2 eV. Each energy had a search for lower electronic states. rev-vdW-DF2's also tested for a magnet, and the other methods have spin only where it found one. Wavenumbers are with the slab held still, so by the reduced mass the stretch of a bond to one of its atoms is too low, by up to about half where that atom is much the lighter. Reactants and products are each at their lowest found, and apart, from runs that aren't among those timed here. For a metal complex that any cycle doses, a whole silane, H2, O2, O3 and N2O, that is only among the forms in which it lands from the gas. Free molecules and solids were relaxed in rev-vdW-DF2 too, in cells and meshes of their own, and each method has one cutoff for them and the slab. Atoms count as bonded within 1.22 times the sum of their covalent radii plus 0.1 Å, and hollows of different stacking aren't told apart.", "search": "The learned potential PET-MAD began 36 scans and 80 guesses with the bonds half made, and refined the lowest. Another learned potential climbed from 32 copies of the lowest tops. DFT tried 2 of the lowest paths, and a lower one may exist. Moves between sites and conformers are taken to be faster than the step. One calculator jumped between all these structures, which is the likely cause of any warning on its trajectory's energy.", "known_errors": ["Against 15 barriers of small molecules on Ru, Rh, Ir and NiAl, derived from measurements (three are those of functionals that match molecular beams, one of them RPBE), the mean absolute error was 0.41 eV (46% of the mean size) in rev-vdW-DF2, 0.50 (55%) in r²SCAN+rVV10, 0.35 (39%) in optB88-vdW and 0.16 (18%) in RPBE. On average rev-vdW-DF2 put the 7 from the gas 0.56 eV (77%) too low, the 5 splittings on the surface 0.29 eV (31%) too low and the 3 recombinations 0.28 eV (22%) too high. In rev-vdW-DF2, 29 differences between them of over 0.2 eV (0.87 on average) were 58% off, and 86% had the right sign. So rev-vdW-DF2 missed our pass mark (0.2 eV and 25%, with differences under 50% off and 85% right in sign). RPBE met it. Trends between faces are barely tested. No measured case had a halogen, a precursor or a large ligand, or was on Mo or a silicide.", "In all 26 whole reactions that were checked against tabulated enthalpies (of metal halides, carbonyls and RuO₄), all four methods put the way from the gaseous precursor to the film too far uphill, by a mean 1.6 to 1.9 eV a molecule (47% to 57% of the mean size). Their spread doesn't show this error, and how it's shared among the steps is unknown.", "A random 162 steps were searched again on PET-MAD alone, about three times as hard and from another seed. In rev-vdW-DF2 its top was over 0.1 eV lower (about 14% of a typical barrier) in 24, and that much higher in 11. Only 10 of the lower ones were converged saddles that lead to the products, and those were at most 0.5 eV lower.", "As a test of the program alone, VASP made r²SCAN+rVV10 single points on the same structures for 1099 steps of smaller fragments without spin. Its barriers differed from our DFT code's by a mean 0.004 eV (0.6% of their mean size), and by at most 0.03."], "outcome": "On the lowest proposed path DFT couldn't converge this step's saddle, so the barrier is only an estimate, which may be too high or too low. The top is no stationary point: DFT relaxed it with its reacting coordinates held where PET-MAD's path was highest, and with springs on any other bond within the adsorbate that was about to part. Its distances from the slab were held too, as a first relaxation slid away from that point or was otherwise unsound. ", "reaction_energy_eV": {"rev-vdW-DF2": -0.97, "r²SCAN+rVV10": -1.07, "optB88-vdW": -0.92, "RPBE": -0.98, "range": "0.15 eV, 15% of their mean size (0.15 eV without RPBE)", "signs": "agree"}, "in_rev-vdW-DF2": {"apart": {"RhCl(PF3)2*": "Rh to 2 Al and 2 Rh; Cl to 1 Rh", "RhCl(PF3)*": "Rh to 2 Al and 2 Rh; Cl to 1 Rh", "PF3*": "P to 1 Rh"}, "at_the_top": {"bonds_to_the_slab_Å": {"Rh1–Al(s)": [2.36, 2.43], "Rh1–Rh(s)": [2.75, 2.95], "Cl2–Rh(s)": [2.45]}, "own_bonds_Å": {"Rh1–Cl2": 2.44, "Rh1–P4": 2.15, "F3–P4": 1.58, "P4–F5": 1.59, "P4–F6": 1.58, "F7–P8": 1.6, "P8–F9": 1.58, "P8–F10": 1.6}, "bader_charge_e": -1.34, "bader_charges_e": {"Rh1": -0.78, "Cl2": -0.48, "F3": -0.79, "P4": 2.38, "F5": -0.82, "F6": -0.81, "F7": -0.81, "P8": 2.35, "F9": -0.78, "F10": -0.81}, "work_function_eV": {"clean": 5.02, "with_it": 5.29}, "d_band_centre_of_the_bonded_atoms_when_clean_eV": -1.62, "largest_move_of_a_slab_atom_Å": 0.13, "structure_Å": "Rh1 0.00 0.00 1.75; Cl2 1.65 -1.72 2.30; F3 -0.60 1.39 4.56; P4 -0.45 1.69 3.02; F5 -1.73 2.62 2.91; F6 0.63 2.84 3.13; F7 -3.49 -0.89 3.00; P8 -2.13 -1.67 3.28; F9 -2.17 -1.60 4.85; F10 -2.68 -3.15 3.10; Al(s) 1.17 1.05 -0.01; Al(s) -1.40 -0.79 -0.07; Rh(s) -1.35 1.83 -0.13; Rh(s) 1.14 -1.67 -0.10"}}, "notes": ["Whatever has over nine atoms other than H is in a wider cell than the rest. Each energy is taken against its own cell's clean slab."], "doubts": ["Some of these results are doubtful; see the notes after them."], "notes_on_the_results": {"doubts": ["On PET-MAD the molecule broke as it landed in 61 of 112 tries, so it probably also has a faster way to split than this one."]}, "run_times": ["a search for a fragment's poses with the learned potential PET-MAD (122 atoms): 1,230 s on 16 vCPUs (AMD EPYC).", "a search for a step's saddles with the learned potential PET-MAD (122 atoms): 4,007 s on 16 vCPUs (AMD EPYC).", "rev-vdW-DF2 search for a saddle and its ends in our DFT code, with the learned potential PET-MAD choosing the steps, 2 runs (122 atoms): 2,013 to 14,665 s each on 16 vCPUs (Intel Xeon).", "rev-vdW-DF2 relaxation of a slab in our DFT code (112 atoms): 67 s on 16 vCPUs (AMD EPYC).", "rev-vdW-DF2 single point on a slab in our DFT code, with a search for lower electronic states, 3 runs (112 to 122 atoms): 44 to 1,034 s each on 16 vCPUs (AMD EPYC, Intel Xeon).", "r²SCAN+rVV10 single point on a slab in our DFT code, with a search for lower electronic states, 2 runs (112 to 122 atoms): 185 to 207 s each on 16 vCPUs (AMD EPYC).", "optB88-vdW single point on a slab in our DFT code, with a search for lower electronic states, 2 runs (112 to 122 atoms): 58 to 80 s each on 16 vCPUs (AMD EPYC, Intel Xeon).", "RPBE single point on a slab in our DFT code, with a search for lower electronic states, 2 runs (112 to 122 atoms): 35 to 45 s each on 16 vCPUs (AMD EPYC).", "searches for saddles and their ends with a learned potential, and not DFT (122 atoms): 27 s on one shared H100.", "rev-vdW-DF2 relaxation of a held top in our DFT code, with the learned potential PET-MAD choosing the steps (122 atoms): 188 s on 16 vCPUs (Intel Xeon).", "rev-vdW-DF2 force constants of an adsorbate by finite differences in our DFT code, 2 runs (122 atoms): 956 to 1,886 s each on 16 vCPUs (AMD EPYC, Intel Xeon)."]}